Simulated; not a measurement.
{"formula": "C10H8I2N2Pd", "space_group": "C2/c", "property": "refractive index and optical absorption", "method": {"name": "r²SCAN+rVV10 by independent particles, moved to HSE06's gap, without excitons, local fields, phonons or spin–orbit coupling", "program": "dft", "known_error": "In our tests on three crystals of molecules or rare-gas atoms the refractive index was 6 to 9% too high, partly because their relaxed cells are denser than the measured ones."}, "notes": ["If p, d or f levels of I form a band edge, spin–orbit coupling mixes them, which can brighten a weak or forbidden transition, though not one that parity forbids, and can shrink the spread between polarisations.", "The onsets rest on HSE06's gap, which is too narrow in such crystals, and leave out excitons, which lower a real edge and so take back much of that error, or reverse it. In our two tests, that gap lay 0.3 and 0.4 eV above the measured edge of absorption."], "caution": "Some of these results are doubtful; see the notes after them.", "values": {"refractive_index_at_long_wavelengths": 2.09, "electronic_permittivity": 4.35, "refractive_index_at_589_nm": 2.24, "refractive_index_at_589_nm_by_polarisation": {"at 26° from c": 1.79, "along b": 2.4, "at 45° from a": 2.46}, "birefringence_at_long_wavelengths": 0.548, "birefringence_at_589_nm": 0.667, "abbe_number": null, "onset_of_direct_absorption_at_1_per_μm_eV": 2.77, "onset_above_band_gap_eV": 0.19, "onset_of_direct_absorption_at_10_per_μm_eV": 2.87, "direct_absorption_at_589_nm_per_μm": 0, "efficiency_of_an_ideal_solar_cell_0.5_μm_thick_by_direct_absorption_percent": 8.3}, "structure": {"cell": {"a": 16.967, "b": 9.809, "c": 7.356, "beta": 109.38}, "sites": [["N", "8f", 0.0759, 0.0302, 0.3801], ["H", "8f", 0.0545, 0.3121, 0.8583], ["H", "8f", 0.1782, 0.1388, 0.5467], ["H", "8f", 0.1947, 0.2975, 0.1023], ["H", "8f", 0.2607, 0.0668, 0.1934], ["Pd", "4e", 0, 0.1924, 0.25], ["C", "8f", 0.0414, 0.0941, 0.8226], ["C", "8f", 0.0833, 0.2135, 0.9015], ["C", "8f", 0.153, 0.0371, 0.509], ["C", "8f", 0.1623, 0.2052, 0.0378], ["C", "8f", 0.1984, 0.0781, 0.0901], ["I", "8f", 0.1012, 0.3831, 0.4351]], "relaxed_in": "r²SCAN+rVV10", "starting_structure": "a measured one from the Crystallography Open Database"}, "ground_state": {"method": "r²SCAN+rVV10", "program": "dft", "energy_above_hull_meV_per_atom": 225, "magnetic_order": "none"}, "notes_on_the_results": {"notes": ["Every transition is moved up by 0.79 eV, which makes the least direct gap 2.58 eV, as in HSE06. That is also its band gap.", "The transition across r²SCAN+rVV10's least direct gap, at Γ, is weak: its Kane energy 2|p|²/m is 0.03 eV, as a mean over polarisations. The first transition at that point whose mean Kane energy is 1 eV or more lies 2.00 eV higher.", "Some polarisation reaches 1 per μm at 2.64 eV, and at 2.79 eV all of them do, a spread of 0.16 eV. The first polarisation lies at 11° from c and the last at 35° from c, 24° apart. In between, the strongest absorption falls back to 0.85 per μm, at 2.76 eV.", "Up to 10 eV, the mean ε₂, smoothed by 0.1 eV, has peaks of 2.4 at 3.1 eV, 6.1 at 4.4 eV and 3.4 at 7.0 eV.", "The mean index rises by 0.1912 from 656 to 486 nm, for an Abbe number of 6.5, which doesn't count, since the crystal absorbs at or near those wavelengths.", "Sunlight (AM1.5G) offers 5.3 mA/cm² above the band gap of 2.58 eV, of which a film 500 nm thick on a mirror, with no reflection at its front, absorbs 4.0. With only the radiative loss of a perfect absorber with that gap, a film's efficiency would be 8.3%.", "Spin–orbit coupling, which is left out, narrows the least direct gap by 0.18 eV, and may move the onsets by as much.", "The remaining notes are on the crystal's structure and ground state.", "In our tests on crystals of molecules, so narrow a gap in r²SCAN+rVV10 was typically 25 to 40% narrower than HSE06's."]}, "run_times": {"this_property": ["HSE06 single point with band energies (46 atoms, 3×3×3 k-mesh, bands at 7 k-points): 43 s on 32 vCPUs (Intel Xeon).", "r²SCAN+rVV10 single point with independent-particle optics (46 atoms, 32 k-points, 8-point k-mesh for the optics, 248 bands, k·p interpolation between the k-points): 70 s on 16 vCPUs (Intel Xeon).", "r²SCAN+rVV10 single point with independent-particle optics (46 atoms, 32 k-points, 1 k-point for the optics, 73 empty bands): 19 s on 16 vCPUs (AMD EPYC).", "Together these used 47 vCPU-minutes."]}}